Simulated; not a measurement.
{"formula": "La2CuScS5", "space_group": "Cmc2_1", "property": "band gap under pressure", "method": {"name": "r²SCAN, from cells of slightly less and more volume with the shape and atoms relaxed, at 0 K", "program": "dft", "known_error": "In our tests of r²SCAN on nine mostly stiff crystals without moments, the gap's dE/d ln V was on average 1.0 eV from the measured one and its dE/dP 7 meV per GPa, though a soft crystal's error per GPa can be many times that."}, "notes": ["The remaining notes are on the crystal's structure and ground state.", "r²SCAN puts Cu's and Ag's filled d levels too high, so such a compound's gap is typically 0.6 to 1.1 eV too narrow, and can close."], "caution": "Some of these results are doubtful; see the notes after them.", "structure": {"cell": {"a": 3.921, "b": 16.68, "c": 11.655}, "sites": [["La", "4a", 0, 0.1113, 0], ["La", "4a", 0, 0.126, 0.3768], ["Cu", "4a", 0, 0.4381, 0.2381], ["Sc", "4a", 0, 0.1936, 0.6765], ["S", "4a", 0, 0.0477, 0.6367], ["S", "4a", 0, 0.2897, 0.0259], ["S", "4a", 0, 0.3086, 0.3278], ["S", "4a", 0, 0.3511, 0.6846], ["S", "4a", 0, 0.4984, 0.9104]], "relaxed_in": "r²SCAN", "starting_structure": "a calculated one from the Alexandria database"}, "values": {"gap_slope_with_pressure_meV_per_GPa": -9.9, "gap_slope_with_log_volume_eV": 0.81, "least_direct_gap_slope_with_log_volume_eV": 0.97, "hydrostatic_bulk_modulus_GPa": 81.7}, "ground_state": {"method": "r²SCAN", "program": "dft", "energy_above_hull_meV_per_atom": 16, "band_gap_eV": 0.43, "magnetic_order": "none"}, "notes_on_the_results": {"notes": ["With 2% less and more volume (steps of 0.02 in ln V), and the shape and atoms relaxed, the pressure changes by +1.70 and −1.57 GPa, which is a bulk modulus of 81.7 GPa. Each 1% of volume changes a by 0.26%, b by 0.38% and c by 0.37%.", "The r²SCAN gap changes by −17 meV when squeezed and by +16 meV when stretched, so dE/d ln V is 0.81 eV and dE/dP is −9.9 meV per GPa.", "The least direct gap changes by −20 meV when squeezed and by +19 meV when stretched, so its dE/d ln V is 0.97 eV and its dE/dP is −11.9 meV per GPa.", "A slope of under 1 eV in the volume is within the method's error, so even its sign is unsure.", "The remaining notes are on the crystal's structure and ground state.", "The crystal lies 16 meV per atom above another structure of this formula, one built by analogy with a form of La₂BiCuS₅, in space group Pnma."]}, "run_times": {"this_property": ["r²SCAN relaxation in a fixed cell, 6 runs (18 atoms, 120 k-points): from 25 s (3 steps) to 50 s (6 steps) on 16 vCPUs, summing to 3.8 min.", "r²SCAN single point with band energies, 3 runs (18 atoms, 81 k-points, bands at 54 k-points): 15 to 23 s each on 16 vCPUs, summing to 59 s.", "Together these used 76 vCPU-minutes."]}}